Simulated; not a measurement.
{"formula": "YRuPd2B", "space_group": "P4/mmm", "property": "electric field gradients and quadrupole couplings", "method": {"name": "r²SCAN", "program": "our DFT code", "known_error": "In our tests on 74 crystals, 83 quadrupole couplings of various elements lay typically 10% from the measured ones, and within 25% four times in five, though small ones can be far off."}, "notes": ["The gradients are for atoms at rest. Vzz is the tensor's principal value of largest size. A coupling is the size of eQVzz/h, for the isotope's tabulated quadrupole moment Q (Stone, IAEA, INDC(NDS)-0833, 2021).", "The gradient at Pd is what is left of large parts that cancel. In our repeats of gradients over 0.3 × 10²¹ V/m² that passed our other checks, our DFT code's and VASP's sizes differed by over a quarter at 3 of 36 sites of Pd and 12 of 55 of Pt."], "caution": "Some of these results are doubtful; see the notes after them.", "structure": {"cell": {"a": 4.252, "c": 4.178}, "sites": [["Y", "1a", 0, 0, 0], ["Ru", "1c", 0.5, 0.5, 0], ["Pd", "2e", 0, 0.5, 0.5], ["B", "1d", 0.5, 0.5, 0.5]], "relaxed_in": "r²SCAN", "starting_structure": "a calculated one from the Alexandria database"}, "values": {"sites": {"Y": {"Vzz_1e21_V_per_m2": 4.06, "asymmetry": 0.0}, "Ru": {"Vzz_1e21_V_per_m2": -4.79, "asymmetry": 0.0, "isotope": "101Ru", "quadrupole_coupling_size_MHz": 53.3, "highest_NQR_line_MHz": 16.0}, "Pd": {"Vzz_1e21_V_per_m2": 7.25, "asymmetry": 0.8, "isotope": "105Pd", "quadrupole_coupling_size_MHz": 116, "highest_NQR_line_MHz": 31.6}, "B": {"Vzz_1e21_V_per_m2": -0.45, "asymmetry": 0.0, "Vzz_axis": "along c (towards a neighbouring Ru)", "isotope": "11B", "quadrupole_coupling_size_MHz": 0.446, "highest_NQR_line_MHz": 0.223}}}, "ground_state": {"method": "r²SCAN", "program": "our DFT code", "energy_above_hull_meV_per_atom": 95, "magnetic_order": "none"}, "notes_on_the_results": {"notes": ["By Löwdin's projections, B's p orbital along the axis of Vzz holds 0.86 electrons, and the two across it 0.88 each on average. These counts move charge from anions to cations, so they compare only between sites with like neighbours, and to about 0.03 electron. In our tests an imbalance of under 0.2 electron followed the gradient poorly.", "At Y, Ru and Pd, a coarser mesh of k-points may change the gradient by up to a quarter, or by 0.04 × 10²¹ V/m² where it is small.", "Where the asymmetry is near 1, Vzz's sign and axis say little."]}, "run_times": {"this_property": ["Our DFT code, r²SCAN single point with electric field gradients, 2 runs (5 atoms): 12 s (2,420 k-points) and 20 s (5,096 k-points) on 4 vCPUs (Intel Xeon).", "Our DFT code, r²SCAN single point (5 atoms, 1,134 k-points): 16 s on 4 vCPUs (Intel Xeon).", "Together these used 3.2 vCPU-minutes."]}}